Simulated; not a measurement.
{"formula": "C8H10BLiO10", "space_group": "P-1", "property": "electric field gradients and quadrupole couplings", "method": {"name": "r²SCAN+rVV10", "program": "dft", "known_error": "In our tests on 74 crystals, 83 quadrupole couplings of various elements lay typically 10% from the measured ones, and within 25% four times in five, though small ones can be far off."}, "notes": ["The gradients are for atoms at rest. Vzz is the tensor's principal value of largest size. A coupling is the size of eQVzz/h, for the isotope's tabulated quadrupole moment Q (Stone, IAEA, INDC(NDS)-0833, 2021). A site's number counts its element's sites in the structure's order.", "Our tests had no ²H. Where water or a CH₃, NH₃ or NH₄ group turns, a measured coupling is an average, and can be far smaller.", "The remaining notes are on the crystal's structure and ground state.", "The gap in r²SCAN+rVV10 is typically 20 to 30% too narrow, by our tests."], "caution": "Some of these results are doubtful; see the notes after them.", "structure": {"cell": {"a": 8.617, "b": 8.596, "c": 9.04, "alpha": 112.15, "beta": 96.6, "gamma": 107.04}, "sites": [["Li", "2i", 0.0041, 0.0335, 0.3331], ["H", "2i", 0.069, 0.4019, 0.3297], ["H", "2i", 0.0846, 0.6426, 0.847], ["H", "2i", 0.1418, 0.6209, 0.6582], ["H", "2i", 0.1396, 0.3902, 0.9667], ["H", "2i", 0.1674, 0.3924, 0.7739], ["H", "2i", 0.22, 0.1765, 0.0373], ["H", "2i", 0.3198, 0.9247, 0.9579], ["H", "2i", 0.3447, 0.4688, 0.9409], ["H", "2i", 0.3435, 0.9361, 0.7681], ["H", "2i", 0.4198, 0.2428, 0.9948], ["B", "2i", 0.396, 0.7258, 0.3541], ["C", "2i", 0.0626, 0.6679, 0.7376], ["C", "2i", 0.1856, 0.8314, 0.4015], ["C", "2i", 0.2166, 0.3706, 0.8777], ["C", "2i", 0.2348, 0.8467, 0.2493], ["C", "2i", 0.2728, 0.9606, 0.8624], ["C", "2i", 0.2877, 0.1539, 0.9403], ["C", "2i", 0.3579, 0.2865, 0.5386], ["C", "2i", 0.4821, 0.4784, 0.6542], ["O", "2i", 0.0795, 0.8829, 0.4576], ["O", "2i", 0.0987, 0.8552, 0.7882], ["O", "2i", 0.1678, 0.9037, 0.1682], ["O", "2i", 0.2152, 0.192, 0.8134], ["O", "2i", 0.2188, 0.2493, 0.4607], ["O", "2i", 0.2744, 0.7554, 0.4556], ["O", "2i", 0.3581, 0.7856, 0.2256], ["O", "2i", 0.3797, 0.5365, 0.2817], ["O", "2i", 0.4315, 0.172, 0.5408], ["O", "2i", 0.4579, 0.6159, 0.6796]], "relaxed_in": "r²SCAN+rVV10", "starting_structure": "a measured one from the Crystallography Open Database"}, "values": {"sites": {"Li": {"Vzz_1e21_V_per_m2": 0.076, "asymmetry": 0.1, "isotope": "7Li", "quadrupole_coupling_size_MHz": 0.073, "highest_NQR_line_MHz": 0.037}, "H1": {"Vzz_1e21_V_per_m2": 2.75, "asymmetry": 0.09, "isotope": "2H", "quadrupole_coupling_size_MHz": 0.19, "highest_NQR_line_MHz": 0.147}, "H2": {"Vzz_1e21_V_per_m2": 2.69, "asymmetry": 0.09, "isotope": "2H", "quadrupole_coupling_size_MHz": 0.186, "highest_NQR_line_MHz": 0.143}, "H3": {"Vzz_1e21_V_per_m2": 2.62, "asymmetry": 0.09, "isotope": "2H", "quadrupole_coupling_size_MHz": 0.181, "highest_NQR_line_MHz": 0.14}, "H4": {"Vzz_1e21_V_per_m2": 2.67, "asymmetry": 0.08, "isotope": "2H", "quadrupole_coupling_size_MHz": 0.184, "highest_NQR_line_MHz": 0.142}, "H5": {"Vzz_1e21_V_per_m2": 2.76, "asymmetry": 0.07, "isotope": "2H", "quadrupole_coupling_size_MHz": 0.191, "highest_NQR_line_MHz": 0.146}, "H6": {"Vzz_1e21_V_per_m2": 2.6, "asymmetry": 0.08, "isotope": "2H", "quadrupole_coupling_size_MHz": 0.18, "highest_NQR_line_MHz": 0.138}, "H7": {"Vzz_1e21_V_per_m2": 2.65, "asymmetry": 0.09, "isotope": "2H", "quadrupole_coupling_size_MHz": 0.183, "highest_NQR_line_MHz": 0.141}, "H8": {"Vzz_1e21_V_per_m2": 2.68, "asymmetry": 0.08, "isotope": "2H", "quadrupole_coupling_size_MHz": 0.185, "highest_NQR_line_MHz": 0.143}, "H9": {"Vzz_1e21_V_per_m2": 2.61, "asymmetry": 0.07, "isotope": "2H", "quadrupole_coupling_size_MHz": 0.18, "highest_NQR_line_MHz": 0.139}, "H10": {"Vzz_1e21_V_per_m2": 2.66, "asymmetry": 0.08, "isotope": "2H", "quadrupole_coupling_size_MHz": 0.184, "highest_NQR_line_MHz": 0.142}, "B": {"Vzz_1e21_V_per_m2": -0.5, "asymmetry": 0.39, "Vzz_axis": "at 47° to its shortest bond (to O)", "isotope": "11B", "quadrupole_coupling_size_MHz": 0.488, "highest_NQR_line_MHz": 0.25}, "C1": {"Vzz_1e21_V_per_m2": 4.28, "asymmetry": 0.15}, "C2": {"Vzz_1e21_V_per_m2": 3.6, "asymmetry": 0.74}, "C3": {"Vzz_1e21_V_per_m2": 3.98, "asymmetry": 0.13}, "C4": {"Vzz_1e21_V_per_m2": 3.35, "asymmetry": 0.88}, "C5": {"Vzz_1e21_V_per_m2": 4.1, "asymmetry": 0.17}, "C6": {"Vzz_1e21_V_per_m2": 4.21, "asymmetry": 0.08}, "C7": {"Vzz_1e21_V_per_m2": 3.4, "asymmetry": 0.91}, "C8": {"Vzz_1e21_V_per_m2": 3.29, "asymmetry": 0.92}, "O1": {"Vzz_1e21_V_per_m2": -14.0, "asymmetry": 0.1, "isotope": "17O", "quadrupole_coupling_size_MHz": 8.64, "highest_NQR_line_MHz": 2.59}, "O2": {"Vzz_1e21_V_per_m2": -19.1, "asymmetry": 0.84, "isotope": "17O", "quadrupole_coupling_size_MHz": 11.8, "highest_NQR_line_MHz": 3.21}, "O3": {"Vzz_1e21_V_per_m2": -14.7, "asymmetry": 0.1, "isotope": "17O", "quadrupole_coupling_size_MHz": 9.09, "highest_NQR_line_MHz": 2.72}, "O4": {"Vzz_1e21_V_per_m2": -18.6, "asymmetry": 0.87, "isotope": "17O", "quadrupole_coupling_size_MHz": 11.5, "highest_NQR_line_MHz": 3.11}, "O5": {"Vzz_1e21_V_per_m2": -14.8, "asymmetry": 0.02, "isotope": "17O", "quadrupole_coupling_size_MHz": 9.14, "highest_NQR_line_MHz": 2.74}, "O6": {"Vzz_1e21_V_per_m2": 10.9, "asymmetry": 0.2, "isotope": "17O", "quadrupole_coupling_size_MHz": 6.72, "highest_NQR_line_MHz": 2.0}, "O7": {"Vzz_1e21_V_per_m2": 11.3, "asymmetry": 0.05, "isotope": "17O", "quadrupole_coupling_size_MHz": 7.02, "highest_NQR_line_MHz": 2.1}, "O8": {"Vzz_1e21_V_per_m2": 11.3, "asymmetry": 0.13, "isotope": "17O", "quadrupole_coupling_size_MHz": 7.01, "highest_NQR_line_MHz": 2.09}, "O9": {"Vzz_1e21_V_per_m2": 11.3, "asymmetry": 0.07, "isotope": "17O", "quadrupole_coupling_size_MHz": 6.98, "highest_NQR_line_MHz": 2.09}, "O10": {"Vzz_1e21_V_per_m2": -15.6, "asymmetry": 0.17, "isotope": "17O", "quadrupole_coupling_size_MHz": 9.64, "highest_NQR_line_MHz": 2.87}}}, "ground_state": {"method": "r²SCAN+rVV10", "program": "dft", "energy_above_hull_meV_per_atom": 208, "magnetic_order": "none"}, "notes_on_the_results": {"notes": ["By Löwdin's projections, B's p orbital along the axis of Vzz holds 0.55 electrons, and the two across it 0.56 each on average. These counts move charge from anions to cations, so they compare only between sites with like neighbours, and to about 0.03 electron. In our tests an imbalance of under 0.2 electron followed the gradient poorly.", "Where the asymmetry is near 1, Vzz's sign and axis say little.", "The remaining notes are on the crystal's structure and ground state.", "Its volume ends 6% smaller than in the measured structure from which it began. The calculation leaves out thermal and zero-point expansion."]}, "run_times": {"this_property": ["r²SCAN+rVV10 single point with electric field gradients (60 atoms, 80 k-points): 27 s on 16 vCPUs (AMD EPYC).", "r²SCAN+rVV10 single point (60 atoms, 80 k-points): 50 s on 16 vCPUs (AMD EPYC).", "Together these used 21 vCPU-minutes."]}}